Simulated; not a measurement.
{"material": "amorphous Ti₆₁Ta₂₈Nb₆Ba₅ oxide", "nominal_atomic_percent": {"Ba": 1.6, "Nb": 1.92, "O": 67.95, "Ta": 8.97, "Ti": 19.55}, "how_its_cells_were_made": "The learned potential PET-MAD-S 1.6 cooled 6 melts of about 99 atoms (starting temperature 3600 to 4200 K) at 80 to 93 K/ps, with its pressure corrected to DFT's, to 45% of their starting temperature, and then to 300 K in a few ps. VASP, in r²SCAN+rVV10 without spin, then relaxed each glass's atoms and volume at 0 K. Springs kept the hot anions from pairing. So fast a quench leaves more disorder than a real glass has, and the composition may really crystallise or unmix.", "cell": "Number 3 of 6. One cell's values scatter about the glass's.", "atoms_in_the_cell": {"Ba": 2, "Nb": 2, "O": 67, "Ta": 8, "Ti": 20}, "structure": {"method": "A learned potential's quench, last relaxed in r²SCAN+rVV10 by our DFT code.", "cubic_cell_side_angstrom": 10.701, "positions_angstrom": {"Ba": [[0.52, 5.14, 6.23], [5.44, 7.53, 9.43]], "Nb": [[10.54, 3.14, 9.45], [4.87, 0.44, 10.13]], "O": [[0.44, 1.17, 8.49], [4.72, 4.22, 2.67], [9.63, 5.08, 8.84], [2.3, 9.1, 7.77], [2.89, 2.6, 2.13], [5.47, 7.76, 3.96], [7.17, 9.13, 6.99], [7.01, 10.21, 9.76], [9.34, 9.14, 1.89], [7.36, 2.71, 3.37], [9.26, 4.85, 3.86], [7.08, 6.36, 2.24], [9.79, 10.45, 10.58], [3.11, 0.84, 9.81], [1.14, 2.48, 6.22], [1.37, 9.59, 10.0], [2.88, 9.6, 5.31], [0.12, 7.97, 7.4], [8.6, 4.85, 6.32], [6.19, 3.47, 0.55], [5.77, 1.59, 8.86], [1.83, 6.22, 8.31], [8.79, 2.64, 10.17], [4.75, 1.37, 1.15], [10.32, 7.58, 10.07], [2.0, 0.22, 1.73], [7.67, 0.3, 4.19], [1.76, 7.41, 5.23], [8.45, 0.74, 7.34], [1.55, 3.78, 8.82], [3.07, 4.87, 0.94], [2.18, 1.15, 4.19], [1.15, 8.3, 1.61], [5.0, 10.4, 3.14], [10.44, 0.54, 2.59], [5.62, 0.34, 6.23], [9.8, 2.99, 7.68], [6.82, 6.61, 7.06], [0.19, 10.44, 6.05], [6.4, 5.24, 4.63], [4.3, 5.29, 8.79], [6.99, 8.81, 1.67], [2.47, 7.0, 10.47], [4.71, 8.2, 6.2], [3.5, 6.2, 3.59], [8.09, 7.8, 4.48], [0.15, 4.71, 0.19], [6.88, 2.7, 5.83], [9.49, 2.15, 4.96], [7.75, 6.44, 9.67], [8.5, 4.7, 1.11], [2.72, 4.01, 4.82], [4.81, 9.89, 8.47], [3.84, 3.24, 9.93], [0.91, 3.59, 3.03], [9.66, 6.63, 1.82], [6.74, 4.09, 8.33], [9.63, 2.8, 2.11], [1.33, 5.85, 2.56], [7.78, 1.01, 1.5], [4.72, 9.52, 0.47], [4.49, 1.91, 4.3], [2.95, 0.77, 7.07], [4.18, 3.12, 6.93], [0.71, 2.12, 0.23], [4.65, 7.04, 1.5], [3.25, 8.61, 2.87]], "Ta": [[8.15, 10.14, 0.63], [5.49, 5.92, 3.1], [2.9, 2.29, 5.66], [3.46, 0.81, 2.82], [10.14, 1.44, 6.6], [1.16, 7.87, 9.04], [9.35, 6.0, 10.57], [2.69, 5.05, 9.7]], "Ti": [[6.3, 1.51, 4.66], [0.81, 2.0, 1.98], [1.91, 0.18, 8.66], [0.41, 9.84, 1.18], [2.61, 4.47, 3.03], [7.79, 4.07, 4.87], [5.05, 3.42, 8.44], [10.18, 4.75, 2.37], [7.9, 5.34, 7.94], [4.44, 3.31, 1.0], [2.53, 7.08, 1.77], [8.87, 1.36, 3.37], [6.68, 7.85, 5.78], [5.12, 8.81, 2.14], [4.18, 9.99, 6.73], [3.48, 7.95, 4.63], [8.33, 7.67, 2.68], [1.19, 8.9, 6.19], [7.92, 2.98, 1.0], [6.89, 0.04, 7.78]]}}, "density": {"method": "The volume that VASP's r²SCAN+rVV10 gave after the learned potential's quench.", "known_error": "It was 4% from the measured density (root mean square) in 45 oxide glasses and dense films.", "g_per_cm3": 5.33}, "thermal_conductivity": {"method": "Calculated by the harmonic theory of Allen and Feldman, in r²SCAN+rVV10 without spin, by our plane-wave PAW DFT code. That relaxed the cell's atoms again at its volume, to 0.003 eV/Å, and found its force constants by perturbation theory, at 500 eV and Γ. They were interpolated to 4×4×4 wavevectors, with the long-ranged forces of the Born charges. A mode's diffusivity sums its couplings to the others by the heat flux, and we gave that sum's delta function a Gaussian's standard deviation of 1.2 meV, which is four spacings of the lower half of the modes. The modes have Bose–Einstein statistics, and the structure is frozen at every temperature. Anharmonicity, the long free paths of sound waves, any electrons' heat and a film's interfaces are left out.", "known_error": "It usually reads low, and it failed its check on films. For about 55 bulk oxide glasses at room temperature, it gave a median 0.8 of the measured value, and 0.65 to 1.1 for eight in ten. About a quarter of those were measured as diffusivities, which we multiplied by our own heat capacities. For 19 oxide and nitride films the median was 0.8 too, but that range was 0.5 to 1.6, and it predicted the changes between one laboratory's films no better than assuming none. In–Zn and In–Ga–Zn oxides read 0.45 to 0.75, and no oxide of Hf or Zr could be checked. Other temperatures are nearly unchecked, and the cold values can be much lower still, as Si₃N₄'s was at 100 K.", "at_300_k_w_per_m_k": 0.847, "along_x_y_and_z_at_300_k_w_per_m_k": [0.875, 0.823, 0.843], "by_temperature_w_per_m_k": {"100 K": 0.378, "150 K": 0.548, "200 K": 0.678, "250 K": 0.775, "300 K": 0.847, "400 K": 0.94, "500 K": 0.994, "600 K": 1.03}}, "dielectric_response": {"method": "Perturbation theory in r²SCAN+rVV10 by our DFT code, on a shifted 2×2×2 mesh, with the ions' part from the harmonic modes at Γ. One soft mode can dominate that part in a cell.", "known_error": "These weren't themselves checked against measurements. In 356 oxide cells both constants were a median 2% above those of a method in VASP, whose static constant erred by about 25% against measured oxides. That one was 1.6 to 1.8 times too high for five of nine films with much La or Zr, and only 0.4 to 0.6 of the four highest measured constants, those of Nb₂O₅, SrTa₂O₆, LaLuO₃ and a bismuth borate.", "electronic_dielectric_constant": 5.08, "static_dielectric_constant": 24.4, "mean_born_charges_e": {"Ba": 2.95, "Nb": 6.74, "O": -2.58, "Ta": 6.33, "Ti": 5.14}}, "run_times": ["r²SCAN+rVV10 relaxation, perturbation theory with a field and Allen–Feldman sums in our DFT code (99 atoms): 555 s on 16 vCPUs (AMD EPYC)."]}